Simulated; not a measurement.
{"film": "amorphous In–Zn oxide (In:Zn = 5:1)", "defect": "an oxygen vacancy", "method": "Plane-wave PAW DFT in VASP 6.6.1, with the potentials In_d, Ga_d_GW, Zn, O and H, at 450 eV, in a periodic amorphous cell of about 72 metal atoms, made self-consistent at the one k-point (¼, ¼, ¼). Each run begins with a rough one in PBEsol, which in a charged cell gives a BRMIX warning, as it starts from neutral atoms. Every run is a single point at a structure that r²SCAN relaxed in our DFT code, in a cell that a learned potential had quenched. A defect's structure is a minimum from a search about one site. It needn't be the lowest there, nor its charge the stable one. The cell has one defect for about 100 O, and a uniform background cancels any charge. Its O are matched to the perfect film's by the least movement, which also names any vacant site, and a distance from the defect is from the nearest of that site and its H. r²SCAN and LAK are meta-GGAs, and HSE06 is a screened hybrid. A quadrupole coupling, as NMR sees it, is C_Q = eQV_zz/h, where V_zz is the largest principal value in size of the electric field gradient at the nucleus, with the atoms at rest and no spin. η is that tensor's asymmetry, from 0 to 1, and near 1 the sign of C_Q means little. Q is 2.85783 for ²H, −25.58 for ¹⁷O, 772 for ¹¹⁵In, 107 for ⁷¹Ga and 122 for ⁶⁷Zn, in mb (Pyykkö, Mol. Phys. 116, 1328, 2018), the last good to 8%. The cores are frozen, so their polarisation is left out. The atoms described are any H, any hydroxyl's O, the nearest metal to any H on metal and, where electrons are trapped, the nearby metal or pair of metals whose spheres gain most s electrons in r²SCAN. Beside an H, those must also match the metals that hold the electrons in our DFT code. If that leaves no O or no metal, the most changed one is added, which is that within 4 Å whose 1s level the defect moves most, up or down. In, Ga and Zn count as bonded to O within 2.65, 2.35 and 2.5 Å, and to H within 2.45, 2.2 and 2.25, and H to O within 1.3.", "film's_making": "The film is modelled by 7 cubic, periodic and stoichiometric cells of 174 atoms, with no surface and no hydrogen of their own. A learned potential cooled each from a melt, at 30 K/ps from 1,900 to 700 K, at no pressure. Most compositions were cooled more slowly, but those like this one then tend to crystallise. 1 more of this film's cells was dropped for beginning to crystallise. r²SCAN relaxed the cells to zero pressure, though a cube keeps a shear stress of about 1 GPa, and aged them: it put a vacancy (neutral, and +2) or a proton at each O, or a hydride beside each metal atom, relaxed, undid that and relaxed again, and kept any form that was over 0.04 eV lower with no O–O or metal–metal bond. A wider search can still find lower ones. A sputtered or ALD film isn't made so, and its structure may differ.", "known_errors": "Against PySCF's r²SCAN with all electrons in 11 small molecules, the gradients at In, Ga and Zn were on average 10 to 12% too small with the usual potentials, and 2 to 4% with semicore ones, which free the next s and p shells. With either they were about 4% too small at O, and 3% too large at H. In four cells of amorphous InGaZnO₄, semicore potentials raised In's by 10%, Ga's by 9% and Zn's by 4%. No value here is corrected for that. In five defects' cells with the usual potentials, a cutoff of 600 eV or four k-points moved an element's in r²SCAN by under 1% on average. No larger cell was tried, and no second code has repeated a film.", "lab_check": "Against seven measured couplings of Zn, Ga and O in crystalline oxides and hydroxides, r²SCAN's median miss was 20%, which misses our bar of 15%, LAK's 20% and HSE06's 18%. r²SCAN's were 20 to 26% too small at three Ga, 43% at the one Zn, and up to 17% too large at three O. With semicore potentials, which we tried afterwards, its median miss was 18%. We found none at In or H, or in a film.", "series": "Quadrupole couplings: oxygen vacancies in amorphous In–Zn oxide (In:Zn = 5:1)", "cell": {"name": "cell 5, site 143", "atoms_with_no_defect": "In60 Zn12 O102", "side_Å": 13.24, "film's_density_g/cm³": 6.63}, "charge": "0", "metals_about_the_vacant_site_in_the_perfect_film": "In2Zn2", "atoms_within_4_Å_of_the_defect_or_described_below,_by_their_numbers_in_this_cell,_xyz_in_Å": "the vacant site: 0.00 0.00 0.00; In 38: -1.01 -0.70 0.97; Zn 67: 1.48 0.78 0.83; In 40: 0.98 -1.61 -1.15; Zn 71: -0.61 1.42 -2.16; O 87: -0.54 -2.65 0.11; O 148: 0.33 -0.09 -2.70; O 98: 0.54 2.06 1.96; O 119: 2.79 -0.60 -1.17; O 162: -0.45 -0.84 3.00; O 157: 2.59 -0.54 1.91; O 102: -2.43 1.71 -1.48; O 75: -3.17 -0.28 1.05; O 171: 2.71 1.98 -0.29; O 96: -2.29 -1.49 -1.97; O 131: -0.21 3.22 -1.66; O 123: 2.27 -2.98 -0.06; In 6: -3.65 -0.11 -1.16; O 86: 0.09 -2.86 -2.58; In 3: -0.40 1.18 3.71", "about_this_form": ["In r²SCAN this form's highest filled level lies over the conduction edge or within 0.3 eV of it, so in a larger cell the band may take its electrons."], "nuclei": [{"nucleus": "¹⁷O of atom 148", "is": "the most changed O within 4 Å", "neighbours_(and_how_many_O_each_metal_has)": "Zn at 1.86 Å (4 O), Zn at 2.01 Å (5 O), In at 2.12 Å (5 O), In at 2.27 Å (5 O)", "from_the_defect_Å": 2.72, "in_the_perfect_film": "Zn at 1.91 Å (4 O), Zn at 1.94 Å (5 O), In at 2.07 Å (5 O), In at 2.34 Å (6 O)", "moved_from_there_Å": 0.13, "in_the_perfect_film_in_r²SCAN": {"C_Q_MHz": 1.14, "η": 0.57}, "C_Q_MHz": {"r²SCAN": 1.15, "LAK": 1.11, "HSE06": 1.09}, "η": {"r²SCAN": 0.38, "LAK": 0.47, "HSE06": 0.48}}, {"nucleus": "¹¹⁵In of atom 38", "is": "a metal with a share of the trapped electrons", "neighbours": "O at 2.11, 2.18 and 2.20 Å; nearest metal Zn at 2.90 Å", "from_the_defect_Å": 1.57, "in_the_perfect_film": "O at 2.07, 2.12, 2.16, 2.16 and 2.20 Å; nearest metal Zn at 2.88 Å", "moved_from_there_Å": 0.62, "s_electrons_gained_in_r²SCAN": 0.16, "in_the_perfect_film_in_r²SCAN": {"C_Q_MHz": 122, "η": 0.3}, "C_Q_MHz": {"r²SCAN": -125, "LAK": -135, "HSE06": -140}, "η": {"r²SCAN": 0.81, "LAK": 0.7, "HSE06": 0.73}}], "other_atoms_within_4_Å": {"columns": "the atom (and its neighbours), its distance from the defect in Å, C_Q in MHz in the perfect film in r²SCAN, the same here in r²SCAN, LAK and HSE06, and η here in r²SCAN", "rows": ["Zn 67 (3 O, was 4 O) 1.87 13.7 16.3 15.4 15.7 0.82", "In 40 (5 O, was 6 O) 2.21 -146 222 -214 229 0.97", "Zn 71 (4 O) 2.65 -20.2 36.6 37.1 37.2 0.84", "O 87 (In4) 2.70 2.46 2.10 2.01 2.10 0.65", "O 98 (In2Zn) 2.90 5.16 5.10 4.67 5.42 0.30", "O 119 (In3) 3.08 5.16 4.74 4.42 5.08 0.34", "O 162 (In3) 3.15 3.97 2.73 2.53 2.99 0.89", "O 157 (In3Zn) 3.26 -1.77 -1.93 -1.78 -2.00 0.84", "O 102 (In2Zn2) 3.31 1.76 1.23 1.17 1.35 0.84", "O 75 (In2Zn2) 3.35 2.25 2.07 1.93 2.17 0.66", "O 171 (In3Zn) 3.37 -2.88 2.79 2.72 -2.93 0.95", "O 96 (In3) 3.37 5.10 5.27 4.90 5.59 0.60", "O 131 (In3Zn) 3.63 2.31 1.49 1.47 1.57 0.63", "O 123 (In3) 3.75 2.93 3.00 2.69 3.22 0.78", "In 6 (6 O) 3.83 175 -179 -178 -190 0.87", "O 86 (In4) 3.85 2.62 2.23 2.11 2.36 0.41", "In 3 (6 O) 3.92 -105 110 110 -115 0.98"]}, "run_times": ["r²SCAN ground state, with core levels and field gradients, in VASP, 2 runs (173 to 174 atoms): 475 to 568 s each on 16 vCPUs (AMD EPYC).", "LAK ground state, with core levels and field gradients, in VASP (173 atoms): 1,001 s on 16 vCPUs (AMD EPYC).", "HSE06 ground state, with core levels and field gradients, in VASP (173 atoms): 3,181 s on 16 vCPUs (AMD EPYC)."]}